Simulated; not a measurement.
{"material": "amorphous Hf₀.₈B₀.₂O₁.₉ on Si", "family": "amorphous insulators on silicon, germanium and other cubic channels", "design": {"channel": "Si", "host": "Hf", "guest": "B", "share": 0.2, "nitrogen": 0}, "what": "one cell of amorphous Hf₀.₈B₀.₂O₁.₉", "formula": "Hf32B8O76", "method": "Quenched from the melt with the learned potential PET-MAD, which also gave the vibrations, and relaxed with its cell in r²SCAN (our DFT code). The gap with vibrations is from one snapshot, so its difference from the gap at rest is noisy. A gap is at Γ. It passes over one filled level for every 20 anions, and up to as many empty ones that are spread over fewer than ten atoms. The optical permittivity is from r²SCAN in VASP.", "check_against_measurements": {"summary": "This method failed its check, against internal photoemission from one group on 12 channels and photoemission from seven groups on silicon. Between channels, a change in the insulator's conduction edge over the channel's valence edge was 0.68 eV off (root mean square), where 0.5 was allowed and predicting no change gives 0.70. A change of insulator was 0.69 eV off for electrons, against 0.64, and 0.87 for holes, against 0.92. Without silica, both were about twice as far off as predicting no change. Against internal photoemission, the conduction edges of insulators other than silica lay 0.5 eV too low on silicon, on average, and 0.5 eV too high on germanium. Barriers for holes were 0.7 eV too high on average, and Al₂O₃'s and HfO₂'s on silicon 0.9 to 2.3 eV too high. Nine of the alloy channels weren't compared, SiGe among them. The channel's gap, which the barrier for electrons subtracts, is unchecked, as are the density, the permittivity and the bonds.", "properties": {}}, "caveats": ["By our own rule, a cell is partly crystallised if its cations' strongest Bragg peak is over half a perfect crystal's. Glassy ones have 0.15 to 0.4 of it, and some lie between.", "The hybrid's gaps of these glasses can miss those of real films by about 2 eV either way. Silica's is 9.9 eV against a measured 8.9 (Afanas'ev and Stesmans, 2000)."], "quench_ps": 13.8, "partly_crystallised": false, "density_g_cm3": 7.784, "optical_permittivity_zz": 3.798, "gap_ev": {"r2scan": 4.562, "hse06": 5.663, "dielectric_dependent_pbe0": 6.551, "dielectric_dependent_pbe0_with_vibrations": 6.337}, "cations": {"B": {"anions_around": 3.25, "median_bond_angstrom": 1.385}, "Hf": {"anions_around": 6.219, "median_bond_angstrom": 2.102}}, "largest_force_left_ev_angstrom": 0.022, "structure_from_learned_potential": {"lattice_angstrom": [[11.556, 0.0, 0.0], [0.0, 11.556, 0.0], [0.0, 0.0, 11.556]], "sites_fractional": [["O", 0.8772, 0.0393, 0.1595], ["O", 0.0244, 0.5752, 0.4528], ["O", 0.776, 0.1228, 0.9389], ["O", 0.2423, 0.5119, 0.242], ["Hf", 0.1333, 0.5905, 0.5924], ["O", 0.324, 0.1059, 0.6104], ["O", 0.3095, 0.6721, 0.9906], ["Hf", 0.2015, 0.0902, 0.0833], ["Hf", 0.6122, 0.2804, 0.353], ["Hf", 0.4819, 0.6827, 0.9824], ["O", 0.5588, 0.3653, 0.0871], ["B", 0.4514, 0.3656, 0.027], ["Hf", 0.3439, 0.1655, 0.3205], ["O", 0.5039, 0.5933, 0.1229], ["Hf", 0.9579, 0.9447, 0.282], ["O", 0.0557, 0.9231, 0.4488], ["Hf", 0.7947, 0.0585, 0.5005], ["Hf", 0.447, 0.6478, 0.6994], ["Hf", 0.0571, 0.1954, 0.3184], ["Hf", 0.1431, 0.4009, 0.1468], ["O", 0.2133, 0.2383, 0.204], ["O", 0.1442, 0.9886, 0.6747], ["O", 0.1284, 0.4388, 0.9861], ["O", 0.9227, 0.5191, 0.8531], ["Hf", 0.4678, 0.9441, 0.8854], ["Hf", 0.0454, 0.4054, 0.842], ["O", 0.8299, 0.4197, 0.5333], ["O", 0.6656, 0.7173, 0.9803], ["O", 0.6662, 0.7047, 0.3756], ["O", 0.9688, 0.08, 0.8039], ["O", 0.7747, 0.3052, 0.0722], ["B", 0.0262, 0.1694, 0.8639], ["O", 0.3195, 0.9557, 0.3712], ["O", 0.2915, 0.9223, 0.8305], ["O", 0.46, 0.8601, 0.0419], ["O", 0.2222, 0.9135, 0.0781], ["Hf", 0.2474, 0.0928, 0.7816], ["Hf", 0.7204, 0.4447, 0.1717], ["O", 0.3613, 0.0677, 0.1792], ["O", 0.4711, 0.7852, 0.8156], ["O", 0.5923, 0.4626, 0.2919], ["O", 0.6417, 0.947, 0.8719], ["O", 0.8227, 0.9038, 0.3983], ["O", 0.6187, 0.162, 0.2245], ["O", 0.2296, 0.6473, 0.4542], ["Hf", 0.7697, 0.5755, 0.8945], ["O", 0.613, 0.223, 0.7937], ["O", 0.4654, 0.3303, 0.9132], ["O", 0.4908, 0.1364, 0.4183], ["O", 0.5136, 0.5671, 0.8511], ["O", 0.0217, 0.5127, 0.2302], ["O", 0.7079, 0.199, 0.4693], ["Hf", 0.1923, 0.8241, 0.7255], ["Hf", 0.7188, 0.8742, 0.0163], ["O", 0.1265, 0.2182, 0.8048], ["O", 0.9831, 0.7587, 0.32], ["Hf", 0.3624, 0.8928, 0.196], ["O", 0.3536, 0.3945, 0.0829], ["O", 0.4358, 0.0829, 0.771], ["O", 0.7798, 0.3422, 0.2987], ["O", 0.8112, 0.5583, 0.2866], ["B", 0.6006, 0.0813, 0.1423], ["Hf", 0.1715, 0.7622, 0.0094], ["O", 0.097, 0.0356, 0.2322], ["B", 0.4298, 0.0761, 0.6534], ["O", 0.2712, 0.6624, 0.6954], ["O", 0.0566, 0.743, 0.6264], ["O", 0.6359, 0.9667, 0.1591], ["O", 0.2855, 0.8501, 0.5637], ["O", 0.4436, 0.4772, 0.6599], ["O", 0.6877, 0.4249, 0.8836], ["O", 0.8122, 0.6911, 0.5638], ["O", 0.5208, 0.0327, 0.593], ["O", 0.8109, 0.5615, 0.0674], ["Hf", 0.9285, 0.8074, 0.5232], ["Hf", 0.5461, 0.4082, 0.7771], ["Hf", 0.1328, 0.6403, 0.3057], ["Hf", 0.8229, 0.0028, 0.8025], ["O", 0.6392, 0.5959, 0.6276], ["O", 0.7571, 0.1303, 0.6754], ["B", 0.7227, 0.3848, 0.5559], ["Hf", 0.8976, 0.6636, 0.1822], ["O", 0.7623, 0.6845, 0.7626], ["B", 0.6935, 0.2232, 0.7076], ["O", 0.061, 0.6992, 0.1228], ["Hf", 0.8997, 0.1779, 0.0585], ["O", 0.0581, 0.1195, 0.9868], ["O", 0.9266, 0.1006, 0.3906], ["O", 0.4297, 0.5977, 0.3654], ["B", 0.5445, 0.0514, 0.4788], ["Hf", 0.9146, 0.4491, 0.3859], ["O", 0.9512, 0.267, 0.8961], ["Hf", 0.4234, 0.4839, 0.2286], ["O", 0.003, 0.2782, 0.1677], ["O", 0.694, 0.3356, 0.6634], ["O", 0.1008, 0.7747, 0.8608], ["O", 0.042, 0.3395, 0.3999], ["O", 0.5565, 0.1105, 0.0349], ["O", 0.4898, 0.8316, 0.3003], ["O", 0.2002, 0.1541, 0.4193], ["Hf", 0.5805, 0.5827, 0.4497], ["O", 0.6266, 0.4092, 0.4902], ["O", 0.8578, 0.8873, 0.9266], ["O", 0.4802, 0.7134, 0.5414], ["Hf", 0.6655, 0.8568, 0.3089], ["Hf", 0.2031, 0.9933, 0.5038], ["B", 0.7393, 0.6585, 0.6513], ["O", 0.4279, 0.3169, 0.3134], ["O", 0.263, 0.7602, 0.2611], ["O", 0.1099, 0.4572, 0.6909], ["Hf", 0.6456, 0.2456, 0.9673], ["O", 0.2959, 0.1141, 0.9471], ["O", 0.6342, 0.9851, 0.4365], ["O", 0.7936, 0.8068, 0.1793], ["O", 0.8571, 0.9354, 0.6251], ["Hf", 0.36, 0.7656, 0.4248]]}, "structure_after_r2scan": {"lattice_angstrom": [[11.525, -0.023, -0.027], [-0.023, 11.11, -0.112], [-0.027, -0.112, 11.687]], "sites_fractional": [["O", 0.8781, 0.0223, 0.1467], ["O", 0.0132, 0.5968, 0.4582], ["O", 0.7562, 0.1041, 0.9923], ["O", 0.2469, 0.5147, 0.2359], ["Hf", 0.1386, 0.5872, 0.5946], ["O", 0.3227, 0.1234, 0.6163], ["O", 0.3306, 0.6565, 0.0135], ["Hf", 0.1948, 0.0924, 0.0829], ["Hf", 0.6133, 0.2829, 0.3452], ["Hf", 0.5019, 0.6894, 0.9881], ["O", 0.5387, 0.3576, 0.0897], ["B", 0.4384, 0.3611, 0.0194], ["Hf", 0.34, 0.166, 0.3247], ["O", 0.5468, 0.5833, 0.1205], ["Hf", 0.9574, 0.9439, 0.2799], ["O", 0.0599, 0.922, 0.4486], ["Hf", 0.8017, 0.0502, 0.5029], ["Hf", 0.4576, 0.6493, 0.7045], ["Hf", 0.0578, 0.2054, 0.3232], ["Hf", 0.1446, 0.4052, 0.1371], ["O", 0.2107, 0.2436, 0.2089], ["O", 0.1446, 0.9951, 0.6784], ["O", 0.1065, 0.4422, 0.9796], ["O", 0.9008, 0.5256, 0.8368], ["Hf", 0.4844, 0.9583, 0.8914], ["Hf", 0.0228, 0.4044, 0.8369], ["O", 0.8138, 0.4096, 0.5273], ["O", 0.6723, 0.7443, 0.9862], ["O", 0.6653, 0.6972, 0.3816], ["O", 0.9416, 0.063, 0.8073], ["O", 0.7738, 0.3204, 0.0776], ["B", 0.0035, 0.1564, 0.8616], ["O", 0.3225, 0.9721, 0.3763], ["O", 0.293, 0.936, 0.8368], ["O", 0.456, 0.8636, 0.0427], ["O", 0.2257, 0.9124, 0.0772], ["Hf", 0.2457, 0.1061, 0.7871], ["Hf", 0.7104, 0.4678, 0.164], ["O", 0.3587, 0.0732, 0.1791], ["O", 0.4704, 0.7887, 0.824], ["O", 0.5929, 0.4633, 0.2961], ["O", 0.6571, 0.9478, 0.8639], ["O", 0.8247, 0.8962, 0.396], ["O", 0.6141, 0.17, 0.2044], ["O", 0.232, 0.64, 0.4536], ["Hf", 0.7532, 0.5968, 0.8884], ["O", 0.6306, 0.2081, 0.8127], ["O", 0.4613, 0.3307, 0.9071], ["O", 0.4972, 0.1419, 0.4142], ["O", 0.5493, 0.5775, 0.8499], ["O", 0.0247, 0.5163, 0.2281], ["O", 0.7202, 0.2154, 0.4791], ["Hf", 0.2004, 0.8274, 0.7275], ["Hf", 0.7545, 0.9122, 0.0311], ["O", 0.1004, 0.2125, 0.8024], ["O", 0.9905, 0.76, 0.3105], ["Hf", 0.3673, 0.8955, 0.1956], ["O", 0.3402, 0.3972, 0.0721], ["O", 0.4399, 0.0895, 0.7706], ["O", 0.775, 0.3487, 0.2957], ["O", 0.8145, 0.5688, 0.2733], ["B", 0.5871, 0.0749, 0.1356], ["Hf", 0.1899, 0.7515, 0.006], ["O", 0.0942, 0.0395, 0.2319], ["B", 0.4275, 0.084, 0.6543], ["O", 0.2783, 0.6605, 0.6919], ["O", 0.0639, 0.7454, 0.6284], ["O", 0.625, 0.9619, 0.1655], ["O", 0.2894, 0.8562, 0.5646], ["O", 0.4455, 0.4726, 0.6765], ["O", 0.6895, 0.4229, 0.8961], ["O", 0.8158, 0.6826, 0.561], ["O", 0.5127, 0.0331, 0.5881], ["O", 0.8108, 0.5724, 0.0532], ["Hf", 0.945, 0.7798, 0.5006], ["Hf", 0.559, 0.3993, 0.7801], ["Hf", 0.1388, 0.6414, 0.306], ["Hf", 0.8207, 0.9433, 0.7782], ["O", 0.6425, 0.5997, 0.6358], ["O", 0.7486, 0.1006, 0.6745], ["B", 0.7142, 0.3371, 0.5419], ["Hf", 0.9107, 0.6619, 0.1656], ["O", 0.7617, 0.7266, 0.7546], ["B", 0.695, 0.2005, 0.7158], ["O", 0.075, 0.6988, 0.1155], ["Hf", 0.8986, 0.1849, 0.0619], ["O", 0.048, 0.113, 0.9853], ["O", 0.924, 0.103, 0.3851], ["O", 0.432, 0.5979, 0.3602], ["B", 0.5447, 0.0545, 0.4782], ["Hf", 0.897, 0.4548, 0.3904], ["O", 0.927, 0.2588, 0.8984], ["Hf", 0.4275, 0.483, 0.2199], ["O", 0.0035, 0.2818, 0.1716], ["O", 0.6884, 0.3119, 0.6633], ["O", 0.1206, 0.7555, 0.8582], ["O", 0.033, 0.3533, 0.4076], ["O", 0.5377, 0.0931, 0.0273], ["O", 0.4896, 0.8329, 0.3057], ["O", 0.1966, 0.1661, 0.425], ["Hf", 0.5774, 0.5731, 0.4558], ["O", 0.6091, 0.3919, 0.4949], ["O", 0.8731, 0.8671, 0.9245], ["O", 0.4791, 0.7079, 0.5442], ["Hf", 0.6687, 0.85, 0.3087], ["Hf", 0.2016, 0.0016, 0.5099], ["B", 0.7417, 0.6708, 0.6496], ["O", 0.4273, 0.3215, 0.3065], ["O", 0.264, 0.767, 0.2682], ["O", 0.1012, 0.4554, 0.6939], ["Hf", 0.6443, 0.2455, 0.9825], ["O", 0.2821, 0.1435, 0.9513], ["O", 0.6393, 0.9891, 0.4385], ["O", 0.8023, 0.8095, 0.1825], ["O", 0.8691, 0.9198, 0.6086], ["Hf", 0.3634, 0.7668, 0.4263]]}, "run_times": ["r²SCAN and HSE06 on the channel's crystal in our DFT code (8 atoms): 26 s on 16 vCPUs (Intel Xeon).", "melt, quench and vibrations of the glass with PET-MAD, 6 runs (116 atoms): 1,076 to 4,463 s each on 4 vCPUs (AMD EPYC, Intel Xeon).", "r²SCAN relaxation of the glass in our DFT code, 6 runs (116 atoms): 196 to 1,174 s each on 16 vCPUs (AMD EPYC, Intel Xeon).", "levels of the glass in our DFT code, once with HSE06 and twice with dielectric-dependent PBE0, 6 runs (116 atoms): 834 to 1,668 s each on 16 vCPUs (Intel Xeon).", "melt and quench of the insulator on the channel with PET-MAD, 10 runs (220 atoms): 601 to 1,314 s each on 16 vCPUs (AMD EPYC, Intel Xeon).", "r²SCAN relaxation of the stack in our DFT code, 10 runs (220 atoms): 128 to 435 s each on 16 vCPUs (AMD EPYC, Intel Xeon)."]}